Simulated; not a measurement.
{"formula": "MgAlO(AsO4)", "space_group": "C2/c", "property": "effective masses", "method": {"name": "r²SCAN without spin–orbit coupling or phonons, as the bare bands' conductivity masses, averaged over each edge's carriers at 300 K", "program": "The DFT code and BoltzTraP2 26.3.1", "known_error": "We have no test on bands as narrow as its holes', whose masses depend strongly on the functional, and whose real carriers often hop as small polarons, while in our tests the electrons' masses of 12 semiconductors were 8% off HSE06's."}, "notes": ["A carrier's mass is the harmonic mean over directions.", "The distance to the next band is the least at one k-point, among the states within 0.1 eV of the edge.", "Coordinates of k are in the reciprocal axes of the conventional cell.", "The remaining notes are on the crystal's structure and ground state.", "The gap in r²SCAN is typically 20 to 30% too narrow, by our tests."], "structure": {"cell": {"a": 7.261, "b": 8.125, "c": 6.844, "beta": 117.35}, "sites": [["Mg", "4e", 0, 0.298, 0.25], ["Al", "4a", 0, 0, 0], ["As", "4e", 0, 0.6388, 0.25], ["O", "4e", 0, 0.0611, 0.25], ["O", "8f", 0.0101, 0.2426, 0.5528], ["O", "8f", 0.1939, 0.4988, 0.3536]], "relaxed_in": "r²SCAN", "starting_structure": "a calculated one from the Alexandria database"}, "values": {"electron_mass_mₑ": 0.45, "electron_masses_by_direction_mₑ": {"along b": 0.42, "at 7° from the normal to the bc plane": 0.45, "at 7° from c": 0.49}, "electron_density_of_states_mass_mₑ": 0.44, "effective_density_of_conduction_states_at_300_K_per_cm3": 7.4e+18, "conduction_bottom_at": "Γ", "distance_to_the_next_conduction_band_eV": 1.74, "hole_mass_mₑ": 4.0, "hole_masses_by_direction_mₑ": {"normal to the bc plane": 1.6, "along c": 9.4, "along b": 45}, "hole_density_of_states_mass_mₑ": 10, "effective_density_of_valence_states_at_300_K_per_cm3": 8.4e+20, "valence_top_at": "near k = (0.33, 0, 0.33)", "distance_to_the_next_valence_band_eV": 0.12}, "ground_state": {"method": "r²SCAN", "program": "dft", "energy_above_hull_meV_per_atom": 54, "magnetic_order": "none"}, "run_times": {"this_property": ["r²SCAN single point with band energies, 5 runs (16 atoms, 63 k-points): from 7 s (bands at 88 k-points) to 15 s (bands at 320 k-points) on 16 vCPUs (AMD EPYC), summing to 57 s.", "r²SCAN single point with band energies (16 atoms, 63 k-points, bands at 1 k-point): 8 s on 4 vCPUs (AMD EPYC).", "BoltzTraP2, band interpolation and Boltzmann transport (16 atoms, 3 bands, 617 irreducible k-points): 6 s on 4 vCPUs (AMD EPYC).", "Together these used 16 vCPU-minutes."]}}